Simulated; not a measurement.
{"formula": "Ca5LaIn3", "space_group": "P6_3/mcm", "property": "relaxed structure and formation energy", "method": {"name": "r²SCAN", "program": "dft", "known_error": "On alloys and other crystals with few anions or none in our tests, it missed measured formation enthalpies by 0.05 eV per atom and volumes by 1.5% on average. Its competing phases and elements may have used any of our builds. Put on one zero, their energies agreed within 0.13 meV per atom in nine of ten, but about one magnetic run in fifty ended in another state."}, "notes": ["A learned potential took the relaxation's first steps, and DFT finished it. No distortion of lower symmetry was looked for, except any that an order of spins or orbitals brings, so the crystal may be unstable against one.", "The hull is built from a list of measured and predicted phases of these elements, in the same method. Most of those were relaxed by a learned potential and then loosely by DFT, which in a few left the potential's cell as it was.", "The states at the Fermi level are averaged over about 0.1 eV.", "A label such as Ca1 counts that element's sites, in the structure's order.", "The formation energy is relative to fcc Ca, double hcp La and tetragonal In.", "Our list of phases has no other structure of this formula, so none was compared.", "r²SCAN can give a metal moments that are too large, or that the real one lacks, and can choose the wrong order."], "values": {"formation_energy_eV_per_atom": -0.441, "energy_above_hull_meV_per_atom": 60, "cohesive_energy_eV_per_atom": 2.83, "band_gap_eV": 0.0, "states_at_fermi_level_per_eV_per_atom": 1.01, "unenhanced_sommerfeld_coefficient_mJ_per_K2_per_mol_of_atoms": 2.39, "density_g_per_cm3": 3.94, "volume_Å3_per_atom": 32.06, "magnetic_order": "ferromagnetic", "kind_of_order_is_decided_in_this_method": true, "net_moment_μB_per_formula_unit": 1.22, "dimensions_of_bonding": 3, "is_polar": false, "nearest_neighbours_Å": {"Ca–In": 3.19, "La–In": 3.61, "Ca–Ca": 3.63}, "neighbours": {"Ca1": "8 Ca (2 at 3.63 and 6 at 3.64 Å) and 6 In at 3.71 Å", "Ca2": "5 In (1 at 3.19, 2 at 3.20 and 2 at 3.63 Å), 4 Ca at 3.64 Å and 2 La at 3.74 Å", "La": "6 In at 3.61 Å, 2 La at 3.63 Å and 6 Ca at 3.74 Å", "In": "9 Ca (3 at 3.19 to 3.20 and 6 at 3.63 to 3.71 Å) and 2 La at 3.61 Å"}, "lowest_mixture_of_other_formulas": [{"formula": "Ca2In", "space_group": "Pnma", "share_of_atoms": 0.667, "formation_energy_eV_per_atom": -0.468, "structure_is_from": "the Materials Project"}, {"formula": "CaLaIn", "space_group": "P6_3/mmc", "share_of_atoms": 0.333, "formation_energy_eV_per_atom": -0.569, "structure_is_from": "OQMD"}], "energy_above_that_mixture_meV_per_atom": 60}, "structure": {"cell": {"a": 9.578, "c": 7.263}, "sites": [["Ca", "4d", "1/3", "2/3", 0], ["Ca", "6g", 0.3418, 0, 0.25], ["La", "2b", 0, 0, 0], ["In", "6g", 0.6746, 0, 0.25]], "relaxed_in": "r²SCAN", "before_relaxation": {"source": "a calculated one from the Alexandria database", "space_group": "P6_3/mcm", "cell": {"a": 9.628, "c": 7.204}, "sites": [["Ca", "4d", "1/3", "2/3", 0], ["Ca", "6g", 0.3419, 0, 0.25], ["La", "2b", 0, 0, 0], ["In", "6g", 0.6757, 0, 0.25]]}}, "run_times": {"relaxation_and_ground_state": ["The learned potential PET-MAD, first guess at the structure, which DFT may not use (18 atoms): 9 s on 4 vCPUs (AMD EPYC).", "r²SCAN single point, 2 runs (18 atoms): 21 s (80 k-points, light settings) and 85 s (36 k-points, spin-polarised) on 4 vCPUs (Intel Xeon).", "r²SCAN single point, 9 runs: from 7 s (18 atoms, 189 k-points) to 4.6 min (36 atoms, 48 k-points, spin-polarised, light settings) on 16 vCPUs, summing to 10 min.", "r²SCAN relaxation, 2 runs (18 atoms): 11 s (80 k-points, 4 steps) and 27 s (96 k-points, spin-polarised, 5 steps) on 16 vCPUs.", "r²SCAN single point with band energies (18 atoms, 189 k-points, bands at 64 k-points, spin-polarised): 2.6 min on 16 vCPUs (Intel Xeon).", "Together these used 3.7 vCPU-hours."]}}